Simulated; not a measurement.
{"formula": "C6H8B2O4", "space_group": "P-1", "property": "band gap", "method": {"name": "HSE06, without phonons or spin–orbit coupling, but for the values that name the coupling", "program": "dft", "known_error": ""}, "notes": ["Coordinates of k are in the reciprocal axes of the conventional cell."], "structure": {"cell": {"a": 4.895, "b": 5.102, "c": 7.268, "alpha": 107.58, "beta": 96.41, "gamma": 89.89}, "sites": [["C", "2i", 0.0068, 0.1327, 0.3551], ["C", "2i", 0.2098, 0.0503, 0.652], ["C", "2i", 0.2164, 0.1803, 0.5102], ["H", "2i", 0.2351, 0.4953, 0.0784], ["H", "2i", 0.3767, 0.0925, 0.7699], ["H", "2i", 0.3871, 0.3209, 0.5203], ["H", "2i", 0.3921, 0.7142, 0.8751], ["B", "2i", 0.0156, 0.2796, 0.1963], ["O", "2i", 0.216, 0.6939, 0.922], ["O", "2i", 0.2594, 0.3826, 0.1675]], "relaxed_in": "r²SCAN+rVV10", "starting_structure": "a measured one from the Crystallography Open Database"}, "values": {"band_gap_eV": 4.0, "gap_type": "indirect", "valence_top_at": "zone-boundary point k = (0.5, 0.5, −0.5)", "conduction_bottom_at": "zone-boundary point k = (0.5, 0, 0)", "least_direct_gap_eV": 4.19, "least_direct_gap_at": "zone-boundary point k = (0.5, 0, 0)", "band_gap_with_spin_orbit_eV": 4.0}, "ground_state": {"method": "r²SCAN+rVV10", "program": "dft", "energy_above_hull_meV_per_atom": 170, "band_gap_eV": 3.32, "magnetic_order": "none"}, "notes_on_the_results": {"notes": ["Spin–orbit coupling doesn't change the gap in r²SCAN on this structure, and so is taken not to change HSE06's.", "The remaining notes are on the crystal's structure and ground state.", "Its volume ends 8% smaller than in the measured structure from which it began. The calculation leaves out thermal and zero-point expansion."]}, "run_times": {"this_property": ["HSE06 single point with band energies (20 atoms, 36 k-points, bands at 5 k-points): 6 s on 16 vCPUs (AMD EPYC).", "r²SCAN single point (20 atoms, 72 k-points): 9 s on 4 vCPUs (AMD EPYC).", "r²SCAN single point (20 atoms, 240 k-points): 8 s on 16 vCPUs (AMD EPYC).", "r²SCAN single point with band energies, 3 runs (20 atoms, 72 k-points): from 7 s to 8 s (both of those: bands at 30 k-points) on 16 vCPUs (AMD EPYC), summing to 23 s.", "r²SCAN+SOC single point with band energies (20 atoms, 72 k-points, with a search for the band edges over many further k-points): 14 s on 16 vCPUs (AMD EPYC).", "Together these used 14 vCPU-minutes.", "Of these, the runs added for a study of the band edges with spin–orbit coupling (methods run: r²SCAN, r²SCAN+SOC) used 13 vCPU-minutes.", "A calculation may also rest on runs that weren't added for it."]}}